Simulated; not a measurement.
{"formula": "Tb3Au3Ga8", "space_group": "Immm", "property": "electric field gradients and quadrupole couplings", "method": {"name": "r²SCAN", "program": "our DFT code", "known_error": "These runs use's own PAW data, which differ from the ground state's."}, "notes": ["The gradients are for atoms at rest. Vzz is the tensor's principal value of largest size. A coupling is the size of eQVzz/h, for the isotope's tabulated quadrupole moment Q (Stone, IAEA, INDC(NDS)-0833, 2021). A site's number counts its element's sites in the structure's order.", "Spin–orbit coupling is left out, which can move the gradients at and beside Au. In our tests it moved some heavy elements' by next to nothing, and Bi's in Bi₂Se₃ by over half.", "In our tests on five metals of lanthanides with 4f in the core, each relaxed in both codes, our DFT code's and VASP's gradients at atoms other than the lanthanide and Pt differed by up to a quarter, and small ones and their asymmetries by more.", "Any hyperfine field from the 4f moments of Tb is left out.", "The remaining notes are on the crystal's structure and ground state.", "Tb is calculated as trivalent, with its 4f electrons held in the core, so their moment and levels are left out. Its PAW file is pslibrary's, regenerated with an added f projector that was set by agreement with VASP.", "The ground state's values with spin–orbit coupling are our DFT code's without it, plus the changes that VASP finds in r²SCAN, since our DFT code can't add it with our PAW files that hold 4f electrons in the core."], "caution": "Some of these results are doubtful; see the notes after them.", "structure": {"cell": {"a": 4.299, "b": 9.574, "c": 12.704}, "sites": [["Tb", "2a", 0, 0, 0], ["Tb", "4i", 0, 0, 0.3076], ["Au", "2d", 0.5, 0, 0.5], ["Au", "4h", 0, 0.2093, 0.5], ["Ga", "8l", 0, 0.2797, 0.1409], ["Ga", "8l", 0, 0.3711, 0.3372]], "relaxed_in": "r²SCAN", "starting_structure": "a calculated one from the Materials Project"}, "values": {"sites": {"Tb1": {"Vzz_1e21_V_per_m2": null}, "Tb2": {"Vzz_1e21_V_per_m2": null}, "Au1": {"Vzz_1e21_V_per_m2": 8.48, "asymmetry": 0.3, "Vzz_axis": "along b", "isotope": "197Au", "quadrupole_coupling_size_MHz": 112, "highest_NQR_line_MHz": 56.9}, "Au2": {"Vzz_1e21_V_per_m2": 3.97, "asymmetry": 0.0, "Vzz_axis": "along a", "isotope": "197Au", "quadrupole_coupling_size_MHz": 52.6, "highest_NQR_line_MHz": 26.3}, "Ga1": {"Vzz_1e21_V_per_m2": -5.17, "asymmetry": 0.6, "isotope": "69Ga", "quadrupole_coupling_size_MHz": 21.4, "highest_NQR_line_MHz": 11.3}, "Ga2": {"Vzz_1e21_V_per_m2": 1.61, "asymmetry": 0.4, "isotope": "69Ga", "quadrupole_coupling_size_MHz": 6.68, "highest_NQR_line_MHz": 3.43}}}, "ground_state": {"method": "r²SCAN", "program": "our DFT code", "energy_above_hull_meV_per_atom": 39, "magnetic_order_without_4f_moments": "none"}, "notes_on_the_results": {"notes": ["In 10²¹ V/m², Vzz comes out as −5.46 (asymmetry 0.79) at Tb1 and +7.67 (asymmetry 0.67) at Tb2. That isn't given as a value, since the 4f electrons are frozen as a round shell, which leaves out their own gradient.", "By Löwdin's projections in our DFT code, Au1's d orbitals hold 9.60 electrons, and dxy + dx²−y² − (dxz + dyz)/2 − dz² is +0.04, with z along the axis of Vzz; Au2's d orbitals hold 9.57 electrons, and dxy + dx²−y² − (dxz + dyz)/2 − dz² is −0.03, with z along the axis of Vzz. These counts move charge from anions to cations, so they compare only between sites with like neighbours, and to about 0.03 electron. A positive imbalance makes Vzz more positive, but uneven p orbitals, which aren't counted, often outweigh it.", "The gradient at Au1 and Au2 is less sure than the known error says. Those of linear gold(I) were 11 to 38% too small, and those of square-planar gold(III) up to 1.9 mm/s off, most of all where the measured one is near zero.", "At Ga1 and Ga2, a coarser mesh of k-points may change the gradient by up to a quarter, or by 0.04 × 10²¹ V/m² where it is small."]}, "run_times": {"this_property": ["Our DFT code, r²SCAN single point with electric field gradients (14 atoms, 675 k-points): 88 s on 4 vCPUs (Intel Xeon).", "Our DFT code, r²SCAN single point with electric field gradients on a coarser k-mesh as a check (14 atoms, 400 k-points): 1.7 min on 4 vCPUs (Intel Xeon).", "Our DFT code, r²SCAN single point (14 atoms, 400 k-points): 35 s on 16 vCPUs (AMD EPYC).", "Together these used 22 vCPU-minutes."]}}